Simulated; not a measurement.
{"formula": "Mg3ZrCu4", "space_group": "R-3m", "property": "plasma frequency and Fermi velocity", "method": {"name": "r²SCAN", "program": "The DFT code and BoltzTraP2 26.3.1", "known_error": "In our tests on 28 metals, its plasma frequencies missed the measured ones by 13% in the median and were mostly too high, most of all in the magnets Fe and FeSn, at 1.7 and 2.6 times the measured."}, "notes": ["BoltzTraP2 interpolated the bands from 11473 irreducible k-points. The sums over the Fermi surface are at 300 K, without spin–orbit coupling. The plasma frequency is Drude's, unscreened. All electrons are taken to have one mean free path λ, which isn't calculated. Correlations that make electrons heavier are left out."], "structure": {"cell": {"a": 4.454, "c": 22.002}, "sites": [["Mg", "3a", 0, 0, 0], ["Mg", "6c", 0, 0, 0.2521], ["Zr", "3b", 0, 0, 0.5], ["Cu", "6c", 0, 0, 0.1244], ["Cu", "6c", 0, 0, 0.3766]], "relaxed_in": "r²SCAN", "starting_structure": "a calculated one from the Alexandria database"}, "values": {"plasma_frequency_eV": 4.45, "rms_fermi_velocity_1e5_m_per_s": 5.32, "resistivity_times_mean_free_path_1e-16_ohm_m2": 15.0, "lowest_plasma_frequency_eV": 3.99, "highest_plasma_frequency_eV": 5.25, "resistivity_times_mean_free_path_along_best_axis_1e-16_ohm_m2": 11.2, "resistivity_times_mean_free_path_along_worst_axis_1e-16_ohm_m2": 18.1}, "ground_state": {"method": "r²SCAN", "program": "dft", "energy_above_hull_meV_per_atom": 65, "magnetic_order": "none"}, "notes_on_the_results": {"notes": ["The plasma frequency is 3.99 eV in the ab plane and 5.25 along c, with a root mean square of 4.45. On their own k-mesh, these sums have 0.42 states per eV and atom at the Fermi level.", "The resistivity times λ is 18.1 × 10⁻¹⁶ Ω m² in the ab plane and 11.2 along c, with a harmonic mean of 15.0."]}, "run_times": {"this_property": ["r²SCAN single point with band energies, 2 runs (8 atoms, 392 k-points): 16 s (bands at 88 k-points) and 20 s (bands at 169 k-points) on 4 vCPUs (AMD EPYC).", "r²SCAN single point with band energies, 19 runs (8 atoms, 392 k-points): from 10 s (bands at 320 k-points) to 22 s (bands at 1,275 k-points) on 16 vCPUs (AMD EPYC), summing to 5.1 min.", "BoltzTraP2, band interpolation and Boltzmann transport, 4 runs (8 atoms, 5 bands): from 8 s (88 irreducible k-points) to 14 s (1,248 irreducible k-points) on 4 vCPUs (AMD EPYC), summing to 40 s.", "BoltzTraP2, band interpolation and Boltzmann transport, 2 runs (8 atoms, 5 bands): 1.8 min (3,818 irreducible k-points) and 13 min (11,473 irreducible k-points) on 32 vCPUs (AMD EPYC).", "Together these used 9.5 vCPU-hours."]}}